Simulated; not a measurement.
{"film": "amorphous In–Ga oxide (In:Ga = 1:1)", "defect": "an oxygen vacancy", "method": "Plane-wave PAW DFT in VASP 6.6.1, with the potentials In_d, Ga_d_GW, Zn, O and H, at 450 eV, in a periodic amorphous cell of about 72 metal atoms, made self-consistent at the one k-point (¼, ¼, ¼). Each run begins with a rough one in PBEsol, which in a charged cell gives a BRMIX warning, as it starts from neutral atoms. Every run is a single point at a structure that r²SCAN relaxed in our DFT code, in a cell that a learned potential had quenched. A defect's structure is a minimum from a search about one site. It needn't be the lowest there, nor its charge the stable one. The cell has one defect for about 100 O, and a uniform background cancels any charge. Its O are matched to the perfect film's by the least movement, which also names any vacant site, and a distance from the defect is from the nearest of that site and its H. r²SCAN and LAK are meta-GGAs, and HSE06 is a screened hybrid. A quadrupole coupling, as NMR sees it, is C_Q = eQV_zz/h, where V_zz is the largest principal value in size of the electric field gradient at the nucleus, with the atoms at rest and no spin. η is that tensor's asymmetry, from 0 to 1, and near 1 the sign of C_Q means little. Q is 2.85783 for ²H, −25.58 for ¹⁷O, 772 for ¹¹⁵In, 107 for ⁷¹Ga and 122 for ⁶⁷Zn, in mb (Pyykkö, Mol. Phys. 116, 1328, 2018), the last good to 8%. The cores are frozen, so their polarisation is left out. The atoms described are any H, any hydroxyl's O, the nearest metal to any H on metal and, where electrons are trapped, the nearby metal or pair of metals whose spheres gain most s electrons in r²SCAN. Beside an H, those must also match the metals that hold the electrons in our DFT code. If that leaves no O or no metal, the most changed one is added, which is that within 4 Å whose 1s level the defect moves most, up or down. In, Ga and Zn count as bonded to O within 2.65, 2.35 and 2.5 Å, and to H within 2.45, 2.2 and 2.25, and H to O within 1.3.", "film's_making": "The film is modelled by 8 cubic, periodic and stoichiometric cells of 180 atoms, with no surface and no hydrogen of their own. A learned potential cooled each from a melt, at 10 K/ps from 1,900 to 700 K, at no pressure. r²SCAN relaxed the cells to zero pressure, though a cube keeps a shear stress of about 1 GPa, and aged them: it put a vacancy (neutral, and +2) or a proton at each O, or a hydride beside each metal atom, relaxed, undid that and relaxed again, and kept any form that was over 0.04 eV lower with no O–O or metal–metal bond. A wider search can still find lower ones. A sputtered or ALD film isn't made so, and its structure may differ.", "known_errors": "Against PySCF's r²SCAN with all electrons in 11 small molecules, the gradients at In, Ga and Zn were on average 10 to 12% too small with the usual potentials, and 2 to 4% with semicore ones, which free the next s and p shells. With either they were about 4% too small at O, and 3% too large at H. In four cells of amorphous InGaZnO₄, semicore potentials raised In's by 10%, Ga's by 9% and Zn's by 4%. No value here is corrected for that. In five defects' cells with the usual potentials, a cutoff of 600 eV or four k-points moved an element's in r²SCAN by under 1% on average. No larger cell was tried, and no second code has repeated a film.", "lab_check": "Against seven measured couplings of Zn, Ga and O in crystalline oxides and hydroxides, r²SCAN's median miss was 20%, which misses our bar of 15%, LAK's 20% and HSE06's 18%. r²SCAN's were 20 to 26% too small at three Ga, 43% at the one Zn, and up to 17% too large at three O. With semicore potentials, which we tried afterwards, its median miss was 18%. We found none at In or H, or in a film.", "series": "Quadrupole couplings: oxygen vacancies in amorphous In–Ga oxide (In:Ga = 1:1)", "cell": {"name": "cell 3, site 149, from a later search", "atoms_with_no_defect": "In36 Ga36 O108", "side_Å": 13.2, "film's_density_g/cm³": 6.02}, "charge": "+2", "metals_about_the_vacant_site_in_the_perfect_film": "InGa2", "atoms_within_4_Å_of_the_defect_or_described_below,_by_their_numbers_in_this_cell,_xyz_in_Å": "the vacant site: 0.00 0.00 0.00; O 157: 0.69 -1.12 -0.73; Ga 48: -1.10 -0.98 -1.01; O 178: -2.04 0.57 -0.58; Ga 69: 2.20 -0.54 0.24; In 33: -1.29 2.02 0.81; O 176: 0.21 1.41 2.18; O 127: 0.11 2.63 -0.73; O 121: 1.40 -1.88 1.55; O 132: -1.46 -0.97 2.30; O 106: -1.99 -2.36 -0.21; In 19: 1.17 -0.88 -2.78; O 159: 2.78 0.86 1.28; O 107: -1.03 -1.02 -2.83; O 103: 2.82 0.10 -1.54; In 31: -0.87 -2.84 1.64; Ga 44: -0.39 0.14 3.40; O 128: 0.79 1.22 -3.22; Ga 41: 1.96 2.26 2.35; In 2: -0.68 2.63 -2.71; O 167: -2.82 1.45 2.33", "nuclei": [{"nucleus": "¹⁷O of atom 178", "is": "the most changed O within 4 Å", "neighbours_(and_how_many_O_each_metal_has)": "Ga at 1.86 Å (4 O), In at 2.12 Å (5 O), In at 2.14 Å (5 O)", "from_the_defect_Å": 2.19, "in_the_perfect_film": "In at 2.09 Å (6 O), In at 2.10 Å (6 O), In at 2.13 Å (5 O)", "moved_from_there_Å": 0.67, "in_the_perfect_film_in_r²SCAN": {"C_Q_MHz": 4.19, "η": 0.76}, "C_Q_MHz": {"r²SCAN": 5.25, "LAK": 4.9, "HSE06": 5.5}, "η": {"r²SCAN": 0.58, "LAK": 0.57, "HSE06": 0.6}}, {"nucleus": "¹¹⁵In of atom 31", "is": "the most changed metal within 4 Å", "neighbours": "O at 2.07, 2.09, 2.21, 2.22, 2.26 and 2.47 Å; nearest metal Ga at 2.95 Å", "from_the_defect_Å": 3.39, "in_the_perfect_film": "O at 2.03, 2.05, 2.09, 2.24 and 2.41 Å; nearest metal Ga at 2.95 Å", "moved_from_there_Å": 0.27, "in_the_perfect_film_in_r²SCAN": {"C_Q_MHz": -311, "η": 0.57}, "C_Q_MHz": {"r²SCAN": -285, "LAK": -282, "HSE06": -299}, "η": {"r²SCAN": 0.32, "LAK": 0.32, "HSE06": 0.31}}], "other_atoms_within_4_Å": {"columns": "the atom (and its neighbours), its distance from the defect in Å, C_Q in MHz in the perfect film in r²SCAN, the same here in r²SCAN, LAK and HSE06, and η here in r²SCAN", "rows": ["O 157 (InGa2, was InGa3) 1.51 -2.12 3.96 3.73 4.13 0.77", "Ga 48 (4 O) 1.78 23.8 9.4 9.4 9.8 0.88", "Ga 69 (5 O, was 4 O) 2.28 -18.2 -19.2 -19.4 -20.1 0.67", "In 33 (5 O, was 6 O) 2.53 -190 94 93 100 0.81", "O 176 (InGa2) 2.60 5.28 5.33 4.96 5.59 0.04", "O 127 (In2Ga) 2.74 4.51 4.94 4.56 5.19 0.26", "O 121 (In2Ga2, was InGa2) 2.81 5.07 -2.30 -2.14 -2.43 0.66", "O 132 (InGa2) 2.89 6.33 5.65 5.22 5.89 0.20", "O 106 (In2Ga, was In3Ga) 3.09 -2.43 4.74 4.41 4.96 0.55", "In 19 (6 O) 3.14 -272 -245 -242 -258 0.57", "O 159 (InGa2) 3.18 4.20 -4.61 -4.31 -4.81 0.85", "O 107 (In2Ga) 3.18 4.66 -4.52 -4.18 -4.73 0.90", "O 103 (In3Ga) 3.21 2.57 -2.71 -2.59 -2.81 0.94", "Ga 44 (4 O) 3.42 -14.5 16.3 16.2 16.8 0.49", "O 128 (In3Ga) 3.54 3.19 2.80 2.65 2.94 0.82", "Ga 41 (5 O) 3.80 11.1 13.0 13.0 13.4 0.59", "In 2 (5 O) 3.84 404 413 408 430 0.12", "O 167 (In2Ga) 3.93 5.58 5.57 5.21 5.78 0.24"]}, "run_times": ["r²SCAN ground state, with core levels and field gradients, in VASP, 2 runs (179 to 180 atoms): 501 to 706 s each on 16 vCPUs (Intel Xeon).", "LAK ground state, with core levels and field gradients, in VASP (179 atoms): 941 s on 16 vCPUs (AMD EPYC).", "HSE06 ground state, with core levels and field gradients, in VASP (179 atoms): 2,435 s on 16 vCPUs (AMD EPYC)."]}